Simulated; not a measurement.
{"formula": "FePd14Pt", "space_group": "Amm2", "property": "band gap", "method": {"name": "HSE06, without phonons or spin–orbit coupling", "program": "dft", "known_error": "In our tests HSE06 closed several narrow gaps, of up to 0.3 eV, and an optical one of 0.75 eV. A zero can also be false where the real crystal has a lower symmetry."}, "notes": ["The remaining notes are on the crystal's structure and ground state.", "r²SCAN puts the magnetic metals Cr, Fe and Co too low in energy beside many of their compounds, so one that has been made can seem unstable, most of all where that element is among its competing phases.", "r²SCAN can give a metal moments that are too large, or that the real one lacks, and can choose the wrong order."], "structure": {"cell": {"a": 9.034, "b": 5.51, "c": 9.555}, "sites": [["Fe", "2a", 0, 0, 0], ["Pd", "2b", 0.5, 0, 0.1676], ["Pd", "2b", 0.5, 0, 0.6677], ["Pd", "4c", 0.246, 0, 0.8366], ["Pd", "4c", 0.2505, 0, 0.335], ["Pd", "4d", 0, 0.2491, 0.2524], ["Pd", "4e", 0.5, 0.2495, 0.9181], ["Pd", "8f", 0.2445, 0.2474, 0.0838], ["Pt", "2a", 0, 0, 0.5005]], "relaxed_in": "r²SCAN", "starting_structure": "a calculated one from the Alexandria database"}, "values": {"band_gap_eV": 0.0}, "ground_state": {"method": "r²SCAN", "program": "dft", "energy_above_hull_meV_per_atom": 22, "band_gap_eV": 0.0, "band_gap_with_spin_orbit_eV": 0.0, "magnetic_order": "ferromagnetic"}, "notes_on_the_results": {"notes": ["Neither spin has a gap at the Fermi level in HSE06."]}, "run_times": {"this_property": ["HSE06 single point with band energies (16 atoms, 75 k-points, bands at 14 k-points, spin-polarised): 4.7 min on 16 vCPUs (AMD EPYC).", "HSE06 single point (16 atoms, 75 k-points, spin-polarised): 2.5 min on 16 vCPUs (AMD EPYC).", "Together these used 1.9 vCPU-hours."]}}